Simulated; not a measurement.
{"formula": "LaAlO3", "space_group": "R-3c", "property": "a dopant's or impurity's charge states, levels and formation energy", "of": {"defect": "B on La's site"}, "series": ["Guests on La's site in LaAlO3 (R-3c)", "B on La's site in different crystals"], "results": {"r²SCAN": {"method": {"name": "r²SCAN supercell at one k-point, searched from several starting structures in PBEsol, corrected for its size, and set against HSE06's band edges", "program": "VASP 6.6.1 for the supercells and the alignment of the band edges, and our DFT code for the host's permittivities, gap in HSE06 and competing phases, with our own scripts for the search, the relaxations and the size correction", "known_error": "As it's run here, against 16 measured levels of s and p elements on a site (12 in Si or Ge), this method was 0.09 eV off on average, or 7% of the gap (34% at worst), where guessing mid-gap is 31% off. That passed our mark. It gave no value for 2 more. The tests of the method as it's run here weren't blind: the calculation, and our rules for which values count, were refined after results on those cases had been seen, though nothing was fitted to them. Localised holes have come out as much as 0.8 eV too deep, which for Zn in Ga₂O₃ was 108% of the measured depth. Formation energies were checked only for 8 interstitial 3d metals in Si, and were 0.43 eV (16%) from measured ones on average, and mostly too low.", "formation_energies": "They are VASP's, all lowered by 0.17 eV, which is our DFT code's difference from it on single points at a charge of 0, each with its own elements. That is because VASP's PAW files here are lighter."}, "values": {"host_band_gap_in_HSE06_eV": 5.32, "stable_charges": [1, 0, -2], "transition_levels": [{"charges": "+1/0", "rests_on": "the carrier's orbital in the distorted cell without it, which avoids self-interaction", "above_valence_band_eV": 0.7, "below_conduction_band_eV": 4.62, "kind": "hole localised at the defect"}, {"charges": "0/-2", "above_valence_band_eV": 4.89, "below_conduction_band_eV": 0.42}], "formation_energy_with_fermi_level_at_valence_band_top_eV": {"+1": 2.61, "0": 3.31, "-1": 8.32, "-2": 13.1}, "formation_energy_with_fermi_level_in_mid_gap_eV": 3.31, "growth_for_these_energies": {"favours_the_defect": "most", "chemical_potentials_from_elements_at_0_K_eV": {"B": -5.25, "La": -8.14}, "in_equilibrium_with": ["solid Al₂O₃ from the Materials Project", "solid LaBO₃ from the Materials Project"]}, "unpaired_electrons": {"+1": 1, "0": 0, "-2": 0}, "capture_of_a_carrier": {"charge_before": 1, "captures": "electron", "zero_phonon_line_eV": 4.62, "relaxation_energy_eV": 1.08, "mean_phonon_energy_meV": 61, "huang_rhys_factor": 17.7, "classical_barrier_to_nonradiative_capture_eV": 2.92, "emission_peak_if_radiative_eV": 3.54, "emission_width_at_300_K_eV": 0.66}}, "bader_charges": {"method": "Bader's partition of r²SCAN's density in our DFT code, on VASP's structures and spins, in units of e. They are usually much smaller than formal charges.", "by_the_cell's_charge": {"0": {"guest": 2.39, "atom_that_it_replaces": 2.15, "nearest_neighbours": [{"element": "O", "count": 3, "mean_charge": -1.66, "in_the_perfect_crystal": -1.58}]}, "−2": {"guest": 0.86, "atom_that_it_replaces": 2.15, "nearest_neighbours": [{"element": "O", "count": 1, "mean_charge": -1.75, "in_the_perfect_crystal": -1.58}]}}}, "second_code": {"method": "Our DFT code repeated the stable states in r²SCAN as single points on VASP's structures and spins, with its own PAW files and its own energies of the elements. It then searched each for a lower electronic state, with the spin free and the atoms held. The structures, the band edges, any change in a larger supercell and any hydrogen-like estimate are taken from the first calculation, so those aren't checked. For a localised carrier only the closed shell at its structure was repeated, since its energy is taken from that.", "levels_above_valence_band": {"(+1/0)": {"VASP_eV": 0.7, "dft_eV": 0.69, "difference_as_percent_of_the_gap": -0.2}, "(0/−2)": {"VASP_eV": 4.89, "dft_eV": 4.93, "difference_as_percent_of_the_gap": 0.6}}, "formation_energy_from_the_elements_in_mid_gap": {"VASP_eV": 6.37, "dft_eV": 6.2, "difference_as_percent": -2.6}, "search_by_charge": {"0": "It found no state more than 0.05 eV lower.", "−2": "It found no state more than 0.05 eV lower."}}}, "HSE06": {"method": {"name": "HSE06 supercell at one k-point, with the atoms relaxed from where r²SCAN left them after a search in PBEsol, and corrected for its size", "program": "Our DFT code, after the semilocal runs in VASP 6.6.1, with our own scripts for the search, the relaxations and the size correction", "known_error": "As it's run here, against 18 measured levels of s and p elements on a site (13 in Si or Ge), this method was 0.08 eV off on average, or 9% of the gap (36% at worst), and mostly too high, where guessing mid-gap is 32% off. That passed our mark. The tests of the method as it's run here weren't blind: the calculation, and our rules for which values count, were refined after results on those cases had been seen, though nothing was fitted to them. It usually binds a localised hole less deeply than the study in r²SCAN does."}, "values": {"host_band_gap_eV": 5.48, "stable_charges": [1, 0, -2], "transition_levels": [{"charges": "+1/0", "above_valence_band_eV": 0.47, "below_conduction_band_eV": 5.01}, {"charges": "0/-2", "above_valence_band_eV": 5.06, "below_conduction_band_eV": 0.42}]}, "second_code": {"method": "For a random sample, VASP repeated this study in HSE06 with its own PAW files, from the same structures of r²SCAN's, which it relaxed. It shares the host's gap, the step from the supercell's k-point to the valence-band top, the permittivity and r²SCAN's changes in a larger supercell. It tried only the spins that r²SCAN had, and made no search for a lower state.", "levels_above_valence_band": {"(+1/0)": {"dft_eV": 0.47, "VASP_eV": 0.47, "difference_as_percent_of_the_gap": 0.2}, "(0/−2)": {"dft_eV": 5.06, "VASP_eV": 5.04, "difference_as_percent_of_the_gap": -0.3}}, "formation_energy_from_the_elements_in_mid_gap": {"dft_eV": 5.75, "VASP_eV": 5.87, "difference_as_percent": 1.9}}}, "DD-RSH-CAM": {"method": {"name": "DD-RSH-CAM supercell at one k-point, with the atoms relaxed from where r²SCAN left them after a search in PBEsol, and corrected for its size", "program": "Our DFT code, after the semilocal runs in VASP 6.6.1, with our own scripts for the search, the relaxations and the size correction", "known_error": "As it's run here, against 16 measured levels of s and p elements on a site (13 in Si or Ge), this method was 0.10 eV off on average, or 10% of the gap (42% at worst), and mostly too high, where guessing mid-gap is 31% off. That passed our mark. It gave no value for 2 more. The tests of the method as it's run here weren't blind: the calculation, and our rules for which values count, were refined after results on those cases had been seen, though nothing was fitted to them. Localised holes have come out over 1 eV too deep, which for Li in MgO is over 150% of the measured depth."}, "values": {"host_band_gap_eV": 6.42, "stable_charges": [1, 0, -2], "transition_levels": [{"charges": "+1/0", "above_valence_band_eV": 1.35, "below_conduction_band_eV": 5.07}, {"charges": "0/-2", "above_valence_band_eV": 5.84, "below_conduction_band_eV": 0.58}], "capture_of_a_carrier": {"charge_before": 1, "captures": "electron", "zero_phonon_line_eV": 5.07, "relaxation_energy_eV": 1.42, "mean_phonon_energy_meV": 63, "huang_rhys_factor": 22.7, "classical_barrier_to_nonradiative_capture_eV": 2.34, "emission_peak_if_radiative_eV": 3.65, "emission_width_at_300_K_eV": 0.77}}, "second_code": {"method": "For a random sample, VASP repeated this study in DD-RSH-CAM with its own PAW files, from the same structures of r²SCAN's, which it relaxed. It shares the host's gap, the step from the supercell's k-point to the valence-band top, the permittivity and r²SCAN's changes in a larger supercell. It tried only the spins that r²SCAN had, and made no search for a lower state.", "levels_above_valence_band": {"(+1/0)": {"dft_eV": 1.35, "VASP_eV": 1.39, "difference_as_percent_of_the_gap": 0.6}, "(0/−2)": {"dft_eV": 5.84, "VASP_eV": 5.82, "difference_as_percent_of_the_gap": -0.4}}}}}, "agreement": "The functionals r²SCAN, HSE06 and DD-RSH-CAM agree that this defect can turn positive (a donor level) or negative (an acceptor level), and that it is stable at a charge of +1, 0 and −2. A level counts here however deep it is, and needn't dope the crystal. Of the levels that can be compared, (+1/0) differs most: r²SCAN, HSE06 and DD-RSH-CAM put it 13%, 9% and 21% of the way up their gaps, and differ by 12% of the gap. These results aren't independent: the hybrids start from r²SCAN's structures and spins, or from each other's, and try no other charge, and r²SCAN takes HSE06's band edges.", "formation_energy_from_the_elements_in_mid_gap": {"about": "The guest comes from its element at 0 K, and any atom that it replaces returns to its own, so no compound limits their chemical potentials. The Fermi level is in the middle of HSE06's gap, and each method has its own lowest charge there. The elements have r²SCAN's structures and magnetic orders in each method, but for weak moments and moves worth under 0.05 eV, and any change that r²SCAN found in a larger supercell is added in each. Unless it's noted otherwise, the r²SCAN and rev-vdW-DF2 values are VASP's, shifted by our DFT code's difference from it on single points in r²SCAN. The HSE06 value comes from the same code and supercells as its levels, with no dispersion forces. The rev-vdW-DF2 value comes from single points in VASP on r²SCAN's structures and spins, at each charge within 0.5 eV of the lowest in r²SCAN. HSE06's and rev-vdW-DF2's formation energies haven't been checked against measurements. HSE06's value rests on elemental La, and a hybrid is poorly suited to a metal with partly filled d bands.", "r²SCAN": {"program": "VASP, shifted towards our DFT code", "charge": 0, "energy_eV": 6.2}, "HSE06": {"program": "our DFT code", "charge": 0, "energy_eV": 5.75, "by_charge_with_fermi_level_at_valence_band_top_eV": {"+1": 5.29, "0": 5.75, "−2": 15.87}}, "rev-vdW-DF2": {"program": "VASP, shifted towards our DFT code", "charge": 0, "energy_eV": 6.03}, "agreement": {"on_the_sign": "they agree", "spread_eV": 0.45, "spread_as_percent_of_the_mean_size": 8}}, "explaining_quantities": {"about": "These are for the first supercell, and the charges that came out stable, except those whose energy is only an estimate. Each functional relaxes from the last one's structure, and stops once it's predicted to gain under 8 meV more (16 in r²SCAN, after its first step), so distances may be a few hundredths of an Å off its own minimum, or still the last one's. One k-point can split bonds that should be equal, by as much as 6% for a soft centre in a narrow gap, and so a splitting of that size doesn't show a real distortion. A guest's move off its site may be false too. Orbitals are Kohn–Sham ones at the supercell's one k-point, which misses the band edges, and count from that functional's own valence-band top with no correction for the cell's charge, so they aren't transition levels. The nearest atoms needn't all be bonded.", "host_band_edges_on_r²SCAN's_structure_with_the_mean_potentials_aligned": {"r²SCAN": {"valence_band_top_eV": 0.0, "conduction_band_bottom_eV": 4.39}, "HSE06": {"valence_band_top_eV": -0.78, "conduction_band_bottom_eV": 4.54}}, "host_static_permittivity_in_r²SCAN_principal_values": [26.1, 26.1, 29.2], "r²SCAN": {"moments_and_shares": "within VASP's atomic spheres", "nearest_atoms_of_the_replaced_atom_Å": {"O": [2.52, 2.52, 2.52, 2.68, 2.68, 2.68, 2.68, 2.68, 2.68, 2.84, 2.85, 2.85]}, "by_charge": {"+1": {"nearest_atoms_Å": {"O": [1.38, 1.38, 1.4, 2.89, 2.94, 2.95, 3.09], "Al": [2.46, 2.48, 3.11, 3.14], "La": [2.7]}, "guest_off_its_site_Å": 1.57, "largest_move_of_a_host_atom_Å": 0.61, "percent_of_the_trapped_carrier_on_the_guest": 0}, "0": {"nearest_atoms_Å": {"O": [1.38, 1.38, 1.4, 2.92, 2.94, 2.94, 3.11, 3.12], "Al": [2.47, 2.48, 3.13], "La": [2.7]}, "guest_off_its_site_Å": 1.54, "largest_move_of_a_host_atom_Å": 0.64, "the_cell's_moment_μB": 0, "highest_filled_orbital": {"eV": -0.02, "percent_on_the_guest": 0}, "lowest_empty_orbital": {"eV": 4.84, "percent_on_the_guest": 1}}, "-2": {"nearest_atoms_Å": {"O": [1.34, 2.62, 2.62, 2.64, 2.65, 2.82, 2.85, 3.22, 3.22, 3.24], "Al": [2.72, 2.74]}, "guest_off_its_site_Å": 0.79, "largest_move_of_a_host_atom_Å": 0.58, "the_cell's_moment_μB": 0, "highest_filled_orbital": {"eV": 1.96, "percent_on_the_guest": 63}, "lowest_empty_orbital": {"eV": 4.85, "percent_on_the_guest": 0}}}}, "HSE06": {"moments_and_shares": "Hirshfeld's and Voronoi's, in our DFT code", "nearest_atoms_of_the_replaced_atom_Å": {"O": [2.49, 2.49, 2.51, 2.68, 2.68, 2.68, 2.69, 2.69, 2.69, 2.86, 2.87, 2.88]}, "by_charge": {"+1": {"nearest_atoms_Å": {"O": [1.37, 1.37, 1.4, 2.92, 2.95, 2.95, 3.09, 3.1], "Al": [2.47, 2.47, 3.12], "La": [2.69]}, "guest_off_its_site_Å": 1.57, "largest_move_of_a_host_atom_Å": 0.62, "the_cell's_moment_μB": 1, "moment_on_the_guest_μB": 0.0, "highest_filled_orbital": {"eV": -0.07, "percent_on_the_guest": 0}, "lowest_empty_orbital": {"eV": 1.4, "percent_on_the_guest": 0}}, "0": {"nearest_atoms_Å": {"O": [1.37, 1.37, 1.41, 2.94, 2.94, 2.95, 3.1, 3.11], "Al": [2.47, 2.47, 3.13], "La": [2.69]}, "guest_off_its_site_Å": 1.56, "largest_move_of_a_host_atom_Å": 0.63, "the_cell's_moment_μB": 0, "highest_filled_orbital": {"eV": -0.04, "percent_on_the_guest": 0}, "lowest_empty_orbital": {"eV": 5.99, "percent_on_the_guest": 0}}, "-2": {"nearest_atoms_Å": {"O": [1.33, 2.63, 2.64, 2.66, 2.66, 2.83, 2.84, 3.22, 3.23, 3.24], "Al": [2.72, 2.75]}, "guest_off_its_site_Å": 0.78, "largest_move_of_a_host_atom_Å": 0.6, "the_cell's_moment_μB": 0, "highest_filled_orbital": {"eV": 2.15, "percent_on_the_guest": 68}, "lowest_empty_orbital": {"eV": 6.01, "percent_on_the_guest": 0}}}}, "DD-RSH-CAM": {"moments_and_shares": "Hirshfeld's and Voronoi's, in our DFT code", "nearest_atoms_of_the_replaced_atom_Å": {"O": [2.5, 2.51, 2.51, 2.68, 2.68, 2.68, 2.69, 2.69, 2.69, 2.86, 2.86, 2.87]}, "by_charge": {"+1": {"nearest_atoms_Å": {"O": [1.36, 1.36, 1.39, 2.92, 2.96, 2.96, 3.09, 3.09], "Al": [2.47, 2.47, 3.13], "La": [2.68]}, "guest_off_its_site_Å": 1.58, "largest_move_of_a_host_atom_Å": 0.62, "the_cell's_moment_μB": 1, "moment_on_the_guest_μB": 0.0, "highest_filled_orbital": {"eV": -0.08, "percent_on_the_guest": 0}, "lowest_empty_orbital": {"eV": 3.28, "percent_on_the_guest": 0}}, "0": {"nearest_atoms_Å": {"O": [1.36, 1.36, 1.4, 2.94, 2.95, 2.95, 3.09, 3.1], "Al": [2.47, 2.47, 3.14], "La": [2.69]}, "guest_off_its_site_Å": 1.58, "largest_move_of_a_host_atom_Å": 0.63, "the_cell's_moment_μB": 0, "highest_filled_orbital": {"eV": -0.04, "percent_on_the_guest": 0}, "lowest_empty_orbital": {"eV": 7.03, "percent_on_the_guest": 0}}, "-2": {"nearest_atoms_Å": {"O": [1.32, 2.63, 2.63, 2.65, 2.66, 2.85, 2.85, 3.24, 3.24, 3.27], "Al": [2.71, 2.74]}, "guest_off_its_site_Å": 0.81, "largest_move_of_a_host_atom_Å": 0.59, "the_cell's_moment_μB": 0, "highest_filled_orbital": {"eV": 2.44, "percent_on_the_guest": 70}, "lowest_empty_orbital": {"eV": 7.06, "percent_on_the_guest": 0}}}}}, "structure": {"host": {"relaxed_in": "r²SCAN", "relaxed_by": "our DFT code", "cell": {"a": 5.369, "c": 13.111}, "sites": [["La", "6a", 0, 0, 0.25], ["Al", "6b", 0, 0, 0], ["O", "18e", 0.47, 0, 0.25]], "starting_structure": "a measured one from the Crystallography Open Database"}, "defect_in_r²SCAN": {"supercell_vectors_Å": [[-5.369, 3.1, 8.74], [-5.369, -3.1, -8.74], [0.0, -6.199, 8.74]], "the_16_nearest_atoms_from_the_guest_by_charge_Å": {"+1": [["O", 0.24, 1.32, 0.32], ["O", 0.21, -0.7, -1.17], ["O", -1.09, -0.52, 0.72], ["Al", -1.29, 1.19, 1.72], ["Al", -1.29, -2.05, -0.54], ["La", -1.42, 1.34, -1.85], ["O", 1.67, 1.37, -1.92], ["O", -0.02, 0.5, 2.9], ["O", 0.05, -2.91, 0.42], ["O", -2.45, 1.84, 0.38], ["Al", 1.46, -0.27, -2.73], ["Al", 1.51, 2.68, -0.62], ["O", -2.55, -1.02, -1.53], ["O", 2.76, -1.09, -1.57], ["O", 2.92, 2.02, 0.41], ["O", 1.38, -1.92, 2.69]], "0": [["O", 0.24, -0.71, -1.16], ["O", 0.23, 1.33, 0.3], ["O", -1.1, -0.51, 0.72], ["Al", -1.3, -2.03, -0.56], ["Al", -1.3, 1.21, 1.72], ["La", -1.43, 1.33, -1.87], ["O", 1.67, 1.39, -1.95], ["O", -0.01, 0.53, 2.89], ["O", -0.01, -2.91, 0.45], ["O", -2.49, 1.83, 0.39], ["O", -2.5, -0.98, -1.58], ["Al", 1.5, -0.29, -2.73], ["Al", 1.5, 2.69, -0.64], ["O", 1.36, -1.88, 2.66], ["O", 2.87, -1.08, -1.75], ["O", 2.88, 2.02, 0.42]], "-2": [["O", 0.68, 0.38, 1.09], ["O", -0.58, -1.91, 1.7], ["O", -1.92, 0.5, 1.72], ["O", 1.15, 2.24, -0.79], ["O", 2.54, -0.14, -0.77], ["Al", -0.47, -0.27, 2.66], ["Al", 2.35, 1.36, 0.37], ["O", 1.09, -2.56, -0.48], ["O", -1.68, 2.25, -0.49], ["O", 0.97, -1.06, -2.88], ["O", -3.14, -0.19, -0.7], ["O", -0.49, 1.37, -2.9], ["O", -1.74, -2.66, -0.71], ["La", -0.44, 2.9, 1.5], ["La", 2.3, -1.83, 1.5], ["Al", -3.05, 1.3, 0.43]]}}}, "notes": {"on all the methods": ["Charges from +2 to −2 were calculated, in a supercell of 80 atoms whose images lie 10.7 Å apart. There, at one mean-value k-point, away from Γ, VASP relaxed 69 defect structures with PBEsol, and then, with r²SCAN, the best at each charge that the defect held. A relaxation stops, often at its first step in the second functional, once it is predicted to gain under 4 meV more in the first or 8 meV in the second (16 after its first step), and that gain is counted. One that runs out of steps may have up to 50 meV left. The size correction (after Kumagai and Oba) uses a static permittivity of 26 to 29 by axis. Of the structures in PBEsol, 36 began from random distortions, at charges of 0, −1 and −2. Where PBEsol left other forms near the best there, the lowest few were relaxed in r²SCAN too. Last, five in PBEsol began from the best structure of a nearby charge. That stage found no clearly lower state that is counted.", "With r²SCAN, VASP also ran the states that are stable or nearly so in a larger supercell, of 200 atoms whose images lie 14.2 Å apart, but not every run there finished and came to rest. So they all keep the first cell's energies.", "Much of the conduction-band bottom lies on La, whose 4f levels r²SCAN misplaces, so the defect's levels are less sure than usual. No sure result came of the search for a distortion that traps a hole at a charge of 0, so a lower state at a charge of +1 may have been missed.", "An electron that might trap itself beside it wasn't sought.", "Only the nearest neighbours are listed, so longer bonds may be left out.", "Every value leaves out spin–orbit coupling, which in r²SCAN hardly changes the host's gap.", "The host was relaxed with its symmetry kept. On a coarser k-mesh that both codes took, VASP's gap with the supercell's PAW files differs from our DFT code's in HSE06 by +0.005 eV (+0.1%), and in DD-RSH-CAM by +0.012 eV (+0.2%).", "DD-RSH-CAM's share of exact exchange comes from the electronic permittivity in r²SCAN, and wasn't made self-consistent. Fitted to the screening in the random-phase approximation on r²SCAN's bands, its inverse range is 1.53 Å⁻¹.", "The search can still miss a lower structure. In 91 settled defects of a random sample, twelve further random starting structures at each charge that they held lowered the least energy at some Fermi level by over 0.1 eV in 11, in r²SCAN's first supercell. The median of those falls was 0.4 eV (17% of the gap), and the largest 1.9 eV. Counting unstable charges too, 27 of 424 states fell by over 0.1 eV. This record's values include no such further random structures.", "To scale any error here, 0.1 eV is 1.9% of this crystal's gap in HSE06. The tests and other runs of ours that the methods' notes cite mostly used earlier builds of the programs."], "on r²SCAN": ["Aligned by the mean electrostatic potential, HSE06's valence-band top lies 0.78 eV below r²SCAN's, and its conduction-band bottom 0.14 eV above r²SCAN's, whose gap is 4.39 eV with the supercell's settings. Unless it is said below, a deep level stays put while those edges move, so its depth changes by that edge's shift.", "At the level (+1/0) the hole is localised on a single O (one with 2 Al and 3 La neighbours). Its energy is taken from the orbital that it empties, in the distorted cell with that orbital filled, since r²SCAN would spread it out, and moves with the valence-band top from r²SCAN to HSE06. The level (0/−2) takes more than one electron at once (negative U), and there the charge −1 lies 0.12 eV higher.", "At a charge of 0, it has 3 O at 1.38 to 1.40 Å, where La had 12 O at 2.52 to 2.85 Å (of which 9 O are now 2.92 to 4.28 Å away), and lies 1.5 Å off the site. At a charge of −2, it has 6 O at 1.34 to 2.82 Å, where La had 12 O at 2.52 to 2.85 Å (of which 6 O are now 2.85 to 3.66 Å away), and lies 0.8 Å off the site. At a charge of +1 the defect has the localised hole. 67% of its orbital is on one O. The O's 2 bonds to Al, of 1.86 Å, lengthen by 0.06 Å, and its 3 bonds to La, of 2.54 to 2.76 Å, lengthen by between 0.01 and 0.28 Å. The O moves 0.22 Å relative to those neighbours.", "At a charge of +1 the defect can capture an electron from the conduction-band bottom, which frees 4.62 eV. The atoms then move, by 2.7 amu^½ Å in mass-weighted distance, and give 1.08 eV to phonons, so the emission peaks at 3.54 eV. Of that relaxation, 0.36 eV is the correction for the cell's size, mostly for the ions' polarisation beyond it. The motion and its forces are only those within the cell. By the forces that set off that motion, the phonons' mean energy is 61 meV, and so the Huang–Rhys factor is 18. That makes the band 0.60 eV wide at half its height in the cold, and 0.66 eV at 300 K. The two states' parabolas cross 2.9 eV up, which is the classical barrier to capture without light. Any error in HSE06's gap passes into these energies. Stiff modes rule the phonons' mean energy, so the Huang–Rhys factor is a lower bound. In our tests of an earlier version of this method in GaN, emission peaks were 0.15 to 0.9 eV too low, or 4 to 26% of its gap.", "These further numbers aren't settled. At a charge of +1 the search for a trapped hole found one that is bound by 0.83 eV, but its atoms hadn't come to rest. The distortion that traps the hole costs 1.05 eV, so that its light would peak at 3.44 eV.", "By this method a hole also traps itself in the perfect crystal, by 0.36 eV, so no more than the rest of its depth binds it to the defect.", "With the Fermi level at the valence-band top, the formation energy is 4.45 eV at a charge of +2. By these runs that charge is never stable, and in a larger cell the defect may not keep it.", "O₂ is taken as no richer than at 1000 K and 1 bar, and all else is at 0 K.", "HSE06 often makes so wide a gap too narrow, by a few tenths of an eV or, in the widest, by over 2 eV, so levels may lie further from one edge or both than is given, and one just inside the true gap may be missed. The edges' error also passes into the formation energies of charged states, and of those with a shallow or localised carrier.", "The chemical potentials rest on energies at 0 K in r²SCAN, by our DFT code, of the elements, the host and any competing phases, each relaxed within its symmetry and searched for lower magnetic states in small cells. Those phases were picked from lists of known and predicted crystals by earlier calculations and learned potentials' estimates, so one may have been missed. Unmeasured cells that seem to be only the host with a little of the guest weren't counted.", "The formation energy depends only on the difference between the two chemical potentials, and other pairs may give the same."], "on HSE06": ["Our DFT code then relaxed the perfect cell and six of the defect's structures in HSE06, on the same lattice. The perfect cell's atoms moved by up to 0.03 Å, which gained 0.03 eV, and the defect's structures were given the same moves beforehand. The valence-band top and the gap of 5.48 eV are HSE06's by our DFT code for the crystal's own cell, whose atoms were relaxed likewise, but on a k-mesh and with its symmetry kept. That widened the gap by 0.16 eV.", "At each structure's end our DFT code searched for a lower electronic state, with the net spin free. The atoms were held in that search, so it can miss a state that is lower only once they have moved. For the states that count it found none more than 0.03 eV lower.", "As the Fermi level rises through the gap, the defect's charge goes from +1 to 0, then −2. (+1/0) lies 0.47 eV above the valence-band top and 5.01 eV below the conduction-band bottom. (0/−2) lies 5.06 eV above the valence-band top and 0.42 eV below the conduction-band bottom. It takes more than one electron at once (negative U), and there the charge −1 lies 0.24 eV higher.", "Counting from the valence-band top, the study from r²SCAN's energies, in HSE06's gap of 5.32 eV on r²SCAN's structure, has (+1/0) at 0.70 eV; (0/−2) at 4.90 eV. That study's energy at a charge of +1 isn't plain r²SCAN's, whose self-interaction tends to spread a carrier. The trapped hole's energy is taken from its orbital, as calculated in the same structure without that carrier.", "At a charge of 0, it has 3 O at 1.37 to 1.41 Å, where La had 12 O at 2.50 to 2.87 Å (of which 9 O are now 2.94 to 4.30 Å away), and lies 1.6 Å off the site. At a charge of +1, with one unpaired electron and 71% of the atoms' spin on one O, it has 3 O at 1.37 to 1.40 Å, where La had 12 O at 2.50 to 2.87 Å (of which 9 O are now 2.92 to 4.30 Å away), and lies 1.6 Å off the site. At a charge of −2, it has 6 O at 1.33 to 2.84 Å, where La had 12 O at 2.50 to 2.87 Å (of which 6 O are now 2.83 to 3.67 Å away), and lies 0.8 Å off the site.", "The defect's own relaxation in HSE06 gained 0.07 eV at +2, 0.28 eV at +1, 0.04 eV at 0, 0.03 eV at −1 and 0.06 eV at −2. With self-interaction taken out, the study in r²SCAN traps a hole 0.70 eV from the valence-band top, at a charge of +1. Methods can differ by half an eV or more on such a carrier, even on one structure.", "The following capture's numbers are only for information, and aren't settled, since one of its two states isn't counted as stable. At a charge of −2 the defect can capture a hole from the valence-band top, which frees 4.82 eV. Its luminescence isn't settled, since in one parabola the forces would account for under half of the relaxation within the cell (as where a bond forms or breaks, or more rarely where one k-point sets the two states' unlike orientations apart in energy), so these numbers are only for information. The atoms then move, by 7.5 amu^½ Å in mass-weighted distance, and give 3.03 eV to phonons, so the emission peaks at 1.79 eV. Of that relaxation, 0.40 eV is the correction for the cell's size, mostly for the ions' polarisation beyond it. The motion and its forces are only those within the cell. Any error in HSE06's gap passes into these energies. So this capture's relaxation probably includes a step from one well to another, which one pair of parabolas doesn't describe, and no phonon energy, Huang–Rhys factor, barrier or width is given. This capture is at the level (−1/−2), 4.82 eV above the valence-band top and 0.66 eV below the conduction-band bottom. That isn't among the levels above, since the state at a charge of −1 misses being stable by 0.24 eV where it comes nearest. In that state, with one unpaired electron and 56% of the atoms' spin on one B, it has 4 O at 1.49 to 2.84 Å, where La had 12 O at 2.50 to 2.87 Å (of which 8 O are now 2.85 to 4.03 Å away), and lies 1.3 Å off the site.", "HSE06 often makes so wide a gap too narrow, by a few tenths of an eV or, in the widest, by over 2 eV, so levels may lie further from one edge or both than is given, and one just inside the true gap may be missed.", "The search can miss holes that are trapped on separate anions, and the hybrid was given a further start for them only where its notes say so, on one choice of atoms. So a state with several holes may lie lower than any here, by some tenths of an eV or more, which would move or add levels on the valence band's side."], "on DD-RSH-CAM": ["Our DFT code then relaxed the perfect cell and six of the defect's structures in DD-RSH-CAM, on the same lattice. The perfect cell's atoms moved by up to 0.02 Å, which gained 0.02 eV, and the defect's structures were given the same moves beforehand. The valence-band top and the gap of 6.42 eV are DD-RSH-CAM's by our DFT code for the crystal's own cell, whose atoms were relaxed likewise, but on a k-mesh and with its symmetry kept. That widened the gap by 0.10 eV. DD-RSH-CAM's share of exact exchange falls from 100% at short range to 23% at long range, which is the inverse of the crystal's electronic permittivity, and is half way between at 0.3 Å.", "At each structure's end our DFT code searched for a lower electronic state, with the net spin free. The atoms were held in that search, so it can miss a state that is lower only once they have moved. For the states that count it found none more than 0.03 eV lower.", "As the Fermi level rises through the gap, the defect's charge goes from +1 to 0, then −2. (+1/0) lies 1.35 eV above the valence-band top and 5.07 eV below the conduction-band bottom. (0/−2) lies 5.84 eV above the valence-band top and 0.58 eV below the conduction-band bottom. It takes more than one electron at once (negative U), and there the charge −1 lies 0.30 eV higher.", "Counting from the valence-band top, the study from r²SCAN's energies, in HSE06's gap of 5.3 eV, has (+1/0) at 0.70 eV; (0/−2) at 4.90 eV. That puts (+1/0) 4.62 eV and (0/−2) 0.42 eV below HSE06's conduction-band bottom. That study's energy at a charge of +1 isn't plain r²SCAN's, whose self-interaction tends to spread a carrier. The trapped hole's energy is taken from its orbital, as calculated in the same structure without that carrier.", "At a charge of 0, it has 3 O at 1.36 to 1.40 Å, where La had 12 O at 2.51 to 2.86 Å (of which 9 O are now 2.94 to 4.33 Å away), and lies 1.6 Å off the site. At a charge of +1, with one unpaired electron and 82% of the atoms' spin on one O, it has 3 O at 1.36 to 1.39 Å, where La had 12 O at 2.51 to 2.86 Å (of which 9 O are now 2.92 to 4.32 Å away), and lies 1.6 Å off the site. At a charge of −2, it has 6 O at 1.32 to 2.85 Å, where La had 12 O at 2.51 to 2.86 Å (of which 6 O are now 2.85 to 3.70 Å away), and lies 0.8 Å off the site.", "The defect's own relaxation in DD-RSH-CAM gained 0.13 eV at +2, 0.52 eV at +1, 0.05 eV at 0, 0.04 eV at −1 and 0.05 eV at −2. With self-interaction taken out, the study in r²SCAN traps a hole 0.70 eV from the valence-band top, at a charge of +1. Methods can differ by half an eV or more on such a carrier, even on one structure.", "At a charge of +1 the defect can capture an electron from the conduction-band bottom, which frees 5.07 eV. The atoms then move, by 2.7 amu^½ Å in mass-weighted distance, and give 1.42 eV to phonons, so the emission peaks at 3.65 eV. Of that relaxation, 0.39 eV is the correction for the cell's size, mostly for the ions' polarisation beyond it. The motion and its forces are only those within the cell. By the forces that set off that motion, the phonons' mean energy is 63 meV, and so the Huang–Rhys factor is 23. That makes the band 0.70 eV wide at half its height in the cold, and 0.77 eV at 300 K. The two states' parabolas cross 2.3 eV up, which is the classical barrier to capture without light. Any error in DD-RSH-CAM's gap passes into these energies. Stiff modes rule the phonons' mean energy, so the Huang–Rhys factor is a lower bound. This hybrid's light, as it's calculated here, wasn't checked against measurement.", "In our tests on oxides of Zn, Cd or main-group metals, DD-RSH-CAM's gap was usually wider than the measured one, in nine of them by 0.7 eV on average. So this gap may be too wide, and levels may lie nearer one edge or both than is given.", "The search can miss holes that are trapped on separate anions, and the hybrid was given a further start for them only where its notes say so, on one choice of atoms. So a state with several holes may lie lower than any here, by some tenths of an eV or more, which would move or add levels on the valence band's side."]}, "run_times": ["HSE06 single point, with a search for lower states, in our DFT code, 2 runs (80 atoms): 320 to 361 s each on 8 vCPUs (AMD EPYC, Intel Xeon).", "HSE06 relaxation, with a search for lower states, in our DFT code, 8 runs (80 atoms): 624 to 1,913 s each on 8 vCPUs (Intel Xeon).", "HSE06 band edges of the host in our DFT code (10 atoms): 9 s on 16 vCPUs (AMD EPYC).", "HSE06 relaxation of the host's own cell in our DFT code (10 atoms): 35 s on 8 vCPUs (Intel Xeon).", "HSE06 band edges of the host in our DFT code (10 atoms): 36 s on 8 vCPUs (Intel Xeon).", "DD-RSH-CAM single point, with a search for lower states, in our DFT code, 2 runs (80 atoms): 145 to 843 s each on 8 vCPUs (AMD EPYC, Intel Xeon).", "DD-RSH-CAM relaxation, with a search for lower states, in our DFT code, 7 runs (80 atoms): 909 to 7,857 s each on 8 vCPUs (Intel Xeon).", "DD-RSH-CAM band edges of the host in our DFT code (10 atoms): 19 s on 16 vCPUs (AMD EPYC).", "DD-RSH-CAM relaxation of the host's own cell in our DFT code (10 atoms): 54 s on 8 vCPUs (Intel Xeon).", "DD-RSH-CAM band edges of the host in our DFT code (10 atoms): 38 s on 8 vCPUs (AMD EPYC).", "HSE06 single point of a reference in our DFT code, 2 runs (4 to 12 atoms): 20 to 67 s each on 8 vCPUs (AMD EPYC).", "r²SCAN single point, with a search for lower states, in our DFT code, 4 runs (80 atoms): 44 to 157 s each on 8 vCPUs (AMD EPYC, Intel Xeon).", "r²SCAN single point of a reference in our DFT code, 2 runs (4 to 12 atoms): 4 to 5 s each on 8 vCPUs (AMD EPYC)."]}